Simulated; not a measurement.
{"formula": "Bi3InSe6", "space_group": "P2_1/m", "property": "spin–orbit splittings at the band edges", "method": {"name": "r²SCAN with spin–orbit coupling", "program": "dft", "known_error": "In our tests on 11 semiconductors with no atom heavier than tellurium, r²SCAN's split-off energies were typically 5% under the measured ones (in Carrier and Wei, arXiv:cond-mat/0403409), while its gaps are usually too narrow, and its spin splittings have had only one test against measurement (Sakano et al., arXiv:1205.3005)."}, "notes": ["The bands, and so the gap, were made self-consistent with spin–orbit coupling, with no atom moved.", "The crystal has an inversion, which with time reversal keeps every level twofold, so no band's spins are split.", "Coordinates of k are in the reciprocal axes of the conventional cell.", "The remaining notes are on the crystal's structure and ground state.", "The ground state's band edges weren't searched for again with spin–orbit coupling, so its gap with that may be too wide. The ground state's two gaps alone don't show whether spin–orbit coupling has inverted the bands.", "Without spin–orbit coupling, the gap in r²SCAN+rVV10 of a compound of Pb, Bi or Po can be far wider than the real one, as it is in PbTe and Bi₂Te₃.", "With spin–orbit coupling a gap in r²SCAN+rVV10 is usually too narrow, unless the bands are inverted, so it needn't be nearer the real one than the gap without."], "caution": "Some of these results are doubtful; see the notes after them.", "structure": {"cell": {"a": 9.526, "b": 4.068, "c": 14.692, "beta": 92.08}, "sites": [["Bi", "2e", 0.0121, 0.25, 0.1453], ["Bi", "2e", 0.4425, 0.25, 0.7183], ["Bi", "2e", 0.8512, 0.25, 0.4372], ["In", "2e", 0.6573, 0.25, 0.9527], ["Se", "2e", 0.1503, 0.25, 0.4277], ["Se", "2e", 0.1596, 0.25, 0.9821], ["Se", "2e", 0.1561, 0.25, 0.7193], ["Se", "2e", 0.5202, 0.25, 0.1099], ["Se", "2e", 0.5337, 0.25, 0.4074], ["Se", "2e", 0.7989, 0.25, 0.7959]], "relaxed_in": "r²SCAN+rVV10", "starting_structure": "a calculated one from the Alexandria database"}, "values": {"r²SCAN_gap_without_the_coupling_eV": 0.93, "r²SCAN_gap_with_the_coupling_eV": 0.56, "valence_top_at": "near k = (0.37, 0, −0.02)", "conduction_bottom_at": "Γ", "valence_spin_splitting_meV": 0, "valence_spin_splitting_coefficient_α_eV_Å": 0, "conduction_spin_splitting_meV": 0, "conduction_spin_splitting_coefficient_α_eV_Å": 0}, "measured": ["Measured on Bi1.5In0.5Se3 (alloy, R-3m): band gap 0.6 eV (film, optical)."], "ground_state": {"method": "r²SCAN+rVV10", "program": "dft", "energy_above_hull_meV_per_atom": 17, "magnetic_order": "none"}, "notes_on_the_results": {"notes": ["In so narrow a gap the coupling may have inverted the bands, which this calculation doesn't check.", "Without the coupling, neither edge is a threefold level that lies clear of the other bands, so no split-off energy is given.", "The remaining notes are on the crystal's structure and ground state.", "The crystal's relaxation moved far from the starting structure.", "Another structure of this formula, one from the Materials Project in space group R3m, lies 12 meV per atom below the crystal."]}, "run_times": {"this_property": ["r²SCAN single point (20 atoms, 20 k-points): 15 s on 4 vCPUs (AMD EPYC).", "r²SCAN single point (20 atoms, 72 k-points): 14 s on 16 vCPUs (AMD EPYC).", "r²SCAN single point with band energies, 4 runs (20 atoms, 48 k-points): from 13 s (bands at 8 k-points) to 42 s (bands at 101 k-points) on 16 vCPUs (AMD EPYC), summing to 1.7 min.", "r²SCAN+SOC single point with band energies (20 atoms, 30 k-points, with a search for the band edges over many further k-points): 47 s on 16 vCPUs (AMD EPYC).", "Together these used 44 vCPU-minutes."]}}